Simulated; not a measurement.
{"material": "amorphous Al₇₁Na₂₉ oxide", "nominal_atomic_percent": {"Al": 32.13, "Na": 13.12, "O": 54.75}, "how_its_cells_were_made": "The learned potential PET-MAD-S 1.6 cooled 6 melts of about 100 atoms (starting temperature 3100 to 3800 K) at 69 to 84 K/ps, with its pressure corrected to DFT's, to 45% of their starting temperature, and then to 300 K in a few ps. VASP, in r²SCAN+rVV10 without spin, then relaxed each glass's atoms and volume at 0 K. Springs kept the hot anions from pairing. So fast a quench leaves more disorder than a real glass has, and the composition may really crystallise or unmix.", "cells": 6, "density": {"method": "The volume that VASP's r²SCAN+rVV10 gave after the learned potential's quench.", "known_error": "It was 4% from the measured density (root mean square) in 45 oxide glasses and dense films.", "g_per_cm3": 2.75}, "thermal_conductivity": {"method": "Calculated by the harmonic theory of Allen and Feldman, in r²SCAN+rVV10 without spin, by our plane-wave PAW DFT code. That relaxed each cell's atoms again at its volume, to 0.003 eV/Å, and found its force constants by perturbation theory, at 500 eV and Γ. They were interpolated to 4×4×4 wavevectors, with the long-ranged forces of the Born charges. A mode's diffusivity sums its couplings to the others by the heat flux, and we gave that sum's delta function a Gaussian's standard deviation of 1.3 meV, which is four spacings of the lower half of the modes. The modes have Bose–Einstein statistics, and the structure is frozen at every temperature. Anharmonicity, the long free paths of sound waves, any electrons' heat and a film's interfaces are left out.", "known_error": "It usually reads low, and it failed its check on films. For about 55 bulk oxide glasses at room temperature, it gave a median 0.8 of the measured value, and 0.65 to 1.1 for eight in ten. About a quarter of those were measured as diffusivities, which we multiplied by our own heat capacities. For 19 oxide and nitride films the median was 0.8 too, but that range was 0.5 to 1.6, and it predicted the changes between one laboratory's films no better than assuming none. In–Zn and In–Ga–Zn oxides read 0.45 to 0.75, and no oxide of Hf or Zr could be checked. Other temperatures are nearly unchecked, and the cold values can be much lower still, as Si₃N₄'s was at 100 K.", "numerical_tests": "In tests on three to fourteen oxide cells each, other k-points, a higher cutoff or HSE06 moved the value at 300 K by under 2%. Twice the atoms moved Al₂O₃'s by 2%, and SiO₂'s by −1 ± 8%. VASP's force constants, with our own sum, agreed within 3% in two cells.", "at_300_k_w_per_m_k": 1.14, "its_standard_error_over_the_cells": 0.03, "by_cell_at_300_k_w_per_m_k": {"1": 1.06, "2": 1.11, "3": 1.05, "4": 1.18, "5": 1.22, "6": 1.2}, "thermal_diffusivity_at_300_k_mm2_per_s": 0.495, "by_temperature_w_per_m_k": {"100 K": 0.519, "150 K": 0.759, "200 K": 0.928, "250 K": 1.05, "300 K": 1.14, "400 K": 1.25, "500 K": 1.31, "600 K": 1.35}}, "minimum_thermal_conductivity": {"method": "Cahill and Pohl's formula, for comparison, with the speeds of sound from Voigt's averages of VASP's r²SCAN+rVV10 elastic constants. For those a learned potential proposed how the ions follow a strain.", "known_error": "For about 75 oxides and nitrides, the value at 300 K was a median 1.0 times the measured one, and 0.7 to 1.6 for eight in ten. Such cells' Young's moduli average about a fifth under the measured ones, so the speeds are probably a tenth low.", "longitudinal_and_transverse_speeds_km_per_s": [6.97, 3.86], "at_300_k_w_per_m_k": 1.2, "at_high_temperature_w_per_m_k": 1.5}, "thermodynamics": {"method": "Our harmonic sums over the same r²SCAN+rVV10 modes of our DFT code, at constant volume.", "known_error": "They weren't checked against measurements. They leave out anharmonicity, expansion, the glass transition and the configurational entropy.", "heat_capacity_j_per_g_k": {"100 K": 0.305, "150 K": 0.482, "200 K": 0.628, "250 K": 0.744, "300 K": 0.835, "400 K": 0.961, "500 K": 1.04, "600 K": 1.09}, "vibrational_entropy_at_300_k_j_per_k_and_mole_of_atoms": 16.2, "zero_point_energy_mev_per_atom": 82.7}, "vibrations": {"method": "Our sums over the same harmonic r²SCAN+rVV10 modes and Allen–Feldman diffusivities of our DFT code, with the cells pooled. A participation ratio is 1 where all atoms share a mode's energy equally.", "known_error": "They weren't checked against measurements. In four cells of various glasses, VASP's wavenumbers agreed within about 5 cm⁻¹ (root mean square). So small a cell describes the lowest band poorly, and overstates a localised mode's participation ratio.", "columns": ["per cent of the modes", "their mean diffusivity in mm²/s", "per cent of the conductivity at 300 K", "their mean participation ratio at Γ", "per cent of the infrared intensity at Γ, by the Born charges of every cell"], "by_wavenumber_per_cm": {"0 to 100": [5.0, 0.841, 12.4, 0.22, 0.8], "100 to 200": [15.8, 0.591, 26.4, 0.34, 3.2], "200 to 300": [16.2, 0.57, 24.3, 0.45, 4.5], "300 to 400": [14.2, 0.514, 17.2, 0.48, 8.4], "400 to 500": [10.0, 0.376, 7.7, 0.42, 8.0], "500 to 600": [8.4, 0.311, 4.4, 0.33, 9.5], "600 to 700": [9.5, 0.264, 3.5, 0.3, 19.1], "700 to 800": [7.8, 0.235, 2.1, 0.24, 19.4], "800 to 900": [7.6, 0.2, 1.3, 0.17, 17.7], "900 to 1000": [4.6, 0.226, 0.7, 0.12, 7.7], "1000 to 1100": [0.8, 0.105, 0.0, 0.03, 1.7]}}, "dielectric_response": {"method": "Perturbation theory in r²SCAN+rVV10 by our DFT code, on a shifted 2×2×2 mesh, with the ions' part from the harmonic modes at Γ. One soft mode can dominate that part in a cell, so these are medians over every cell.", "known_error": "These weren't themselves checked against measurements. In 356 oxide cells both constants were a median 2% above those of a method in VASP, whose static constant erred by about 25% against measured oxides. That one was 1.6 to 1.8 times too high for five of nine films with much La or Zr, and only 0.4 to 0.6 of the four highest measured constants, those of Nb₂O₅, SrTa₂O₆, LaLuO₃ and a bismuth borate.", "electronic_dielectric_constant": 2.55, "static_dielectric_constant": 7.48, "mean_born_charges_e": {"Al": 2.53, "Na": 1.07, "O": -1.74}}, "run_times": ["r²SCAN+rVV10 relaxation, perturbation theory with a field and Allen–Feldman sums in our DFT code, 6 runs (97 to 102 atoms): 297 to 525 s each on 16 vCPUs (AMD EPYC)."]}